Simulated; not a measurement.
{"material": "amorphous Sb₉Se₉₁", "nominal_atomic_percent": {"Sb": 9.0, "Se": 91.0}, "how_its_cells_were_made": "A learned potential (a NEP) cooled 6 melts of about 100 atoms (starting temperature 1200 K) at 0.7 K/ps, under 0.3 GPa, and another, PET-MAD, annealed them. VASP, in r²SCAN+rVV10 without spin, then relaxed each glass's atoms and volume at 0 K. The melts were cooled under a load, which was chosen to bring six trial glasses near their measured densities. So fast a quench leaves more disorder than a real glass has, and the composition may really crystallise or unmix.", "cell": "Number 3 of 6. One cell's values scatter about the glass's.", "atoms_in_the_cell": {"Sb": 10, "Se": 93}, "structure": {"method": "A learned potential's quench, last relaxed in r²SCAN+rVV10 by our DFT code.", "cubic_cell_side_angstrom": 14.722, "positions_angstrom": {"Sb": [[6.12, 11.23, 8.08], [2.81, 10.17, 11.28], [1.58, 11.52, 6.25], [5.27, 7.84, 8.33], [14.52, 13.67, 3.93], [1.98, 12.97, 13.89], [12.56, 11.1, 8.31], [5.86, 5.39, 1.71], [8.57, 3.47, 3.38], [7.73, 2.73, 10.43]], "Se": [[9.83, 4.29, 8.56], [8.0, 8.79, 5.28], [3.34, 13.43, 11.65], [1.1, 2.86, 4.13], [0.09, 13.68, 6.52], [0.26, 7.36, 0.05], [8.09, 7.63, 12.89], [0.59, 8.5, 3.75], [5.23, 9.51, 13.53], [2.62, 7.54, 11.53], [5.93, 9.76, 10.2], [4.38, 6.66, 6.09], [5.0, 3.86, 12.49], [0.16, 2.61, 11.24], [10.06, 9.24, 10.39], [2.68, 14.25, 9.52], [0.28, 9.85, 8.01], [11.33, 3.89, 5.17], [4.33, 3.32, 7.94], [0.36, 10.56, 10.29], [11.42, 9.38, 12.4], [0.75, 7.1, 5.59], [2.41, 13.74, 4.14], [2.25, 1.63, 13.8], [5.77, 7.33, 12.64], [8.71, 0.6, 0.29], [9.84, 13.4, 3.35], [7.4, 5.79, 3.75], [0.44, 5.72, 1.68], [11.38, 1.59, 5.5], [11.62, 8.72, 8.75], [9.51, 0.98, 6.92], [10.59, 10.46, 1.0], [5.52, 8.47, 2.39], [7.98, 5.31, 7.58], [11.79, 7.16, 2.62], [3.33, 1.5, 1.21], [12.96, 12.14, 13.21], [8.45, 7.24, 0.45], [9.92, 1.41, 10.97], [11.51, 11.43, 5.95], [13.81, 1.24, 9.58], [1.04, 3.02, 6.46], [12.9, 4.78, 6.97], [13.36, 8.15, 11.86], [3.35, 12.29, 8.37], [10.64, 14.25, 8.45], [3.24, 12.62, 2.26], [1.36, 10.5, 13.47], [8.21, 11.9, 13.8], [6.18, 11.84, 3.91], [7.81, 8.98, 7.62], [10.12, 0.71, 2.18], [3.68, 4.94, 3.1], [10.65, 5.79, 10.26], [2.42, 4.54, 1.14], [13.13, 6.92, 6.15], [12.39, 1.43, 13.5], [14.31, 10.47, 4.59], [7.3, 2.24, 5.38], [11.55, 12.04, 2.53], [10.84, 5.37, 1.36], [12.52, 4.48, 10.79], [5.64, 13.63, 5.32], [6.77, 2.87, 1.62], [2.82, 7.21, 9.22], [8.31, 10.97, 4.52], [1.32, 4.17, 9.96], [6.09, 0.79, 3.92], [14.32, 13.79, 10.22], [14.02, 1.48, 3.53], [9.9, 12.18, 7.57], [9.82, 13.61, 13.84], [6.43, 5.57, 9.35], [10.83, 3.0, 12.46], [12.21, 13.34, 11.36], [6.43, 12.89, 12.64], [4.34, 9.87, 6.77], [12.34, 8.88, 1.1], [14.3, 5.72, 9.38], [7.18, 3.12, 12.97], [7.49, 13.32, 10.53], [5.23, 4.48, 6.06], [3.99, 1.7, 12.23], [14.24, 13.72, 14.42], [6.43, 0.5, 9.72], [3.92, 9.21, 0.68], [7.63, 9.12, 1.65], [13.53, 3.11, 14.66], [2.93, 1.68, 6.99], [12.25, 3.57, 1.9], [4.65, 14.29, 1.27], [13.54, 6.21, 13.16]]}}, "density": {"method": "The volume that VASP's r²SCAN+rVV10 gave after the learned potential's quench.", "known_error": "It was about 4% under the measured density in 32 chalcogenide glasses and films.", "g_per_cm3": 4.46}, "thermal_conductivity": {"method": "Calculated by the harmonic theory of Allen and Feldman, in r²SCAN+rVV10 without spin, by our plane-wave PAW DFT code. That relaxed the cell's atoms again at its volume, to 0.003 eV/Å, and found its force constants by perturbation theory, at 300 eV and Γ. They were interpolated to 4×4×4 wavevectors, with the long-ranged forces of the Born charges. A mode's diffusivity sums its couplings to the others by the heat flux, and we gave that sum's delta function a Gaussian's standard deviation of 0.32 meV, which is four spacings of the lower half of the modes. The modes have Bose–Einstein statistics, and the structure is frozen at every temperature. Anharmonicity, the long free paths of sound waves, any electrons' heat and a film's interfaces are left out.", "known_error": "It usually reads low, and it failed its check on changes. For about 35 chalcogenide glasses and films at room temperature, it gave a median of about 0.75 of the measured value, and 0.6 to 1.15 for eight in ten. Most bulk selenides read about 0.7, as did Ge₂Sb₂Te₅, the best-measured film, while one laboratory's films and two Te-rich glasses mostly read high. It followed the changes among bulk Ge–Ga–Se glasses, but among like tellurides it did worse than assuming none. Other temperatures are unchecked, and many such glasses soften or crystallise below 600 K.", "at_300_k_w_per_m_k": 0.141, "along_x_y_and_z_at_300_k_w_per_m_k": [0.14, 0.157, 0.125], "by_temperature_w_per_m_k": {"100 K": 0.13, "150 K": 0.136, "200 K": 0.139, "250 K": 0.14, "300 K": 0.141, "400 K": 0.141, "500 K": 0.142, "600 K": 0.142}}, "run_times": ["r²SCAN+rVV10 relaxation, perturbation theory with a field and Allen–Feldman sums in our DFT code (103 atoms): 4,108 s on 16 vCPUs (AMD EPYC)."]}